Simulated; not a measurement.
{"material": "amorphous SiO₂/largely crystalline HfO₂ with an oxide layer of 75% Ta and 25% Sr", "family": "dipole layers between amorphous silica and largely crystalline hafnia", "design": {"dopant": "Ta", "codopant": "Sr", "share": 25}, "added_cations_1e14_per_cm2": {"Sr": 1.81, "Ta": 5.44}, "method": "Learned potentials made this structure. NEP89 quenched the two films, and PET-MAD relaxed them, and then, with every mass set to 25 u, melted the middle of the stack at 5000 K, held it at 3200 K for 4.5 ps, cooled it to 1400 K in 9 ps and then to 100 K, and relaxed it. r²SCAN at 500 eV (PAW, Γ point, dipole correction) then relaxed it for up to 12 steps, towards 0.12 eV/Å. Atoms tagged 0 stayed where the potentials put them, and those tagged 2 moved as one body. The undoped stacks' and crystalline oxides' values were calculated beforehand in the DFT code, with the same PAW files. A threshold shift is the vacuum step of a blank, which is the same stack with a layer of HfO₂, less this stack's.", "check_against_measurements": "This method missed its check: for six elements, differences between mean shifts were 0.32 V off, where 0.25 was allowed and predicting no change gives 0.44. That supports a large change's direction, and not its size. The other quantities are unchecked. Measured with Sr alone, in other stacks: the most negative of five caps of unknown dose (Kirsch et al., Applied Physics Letters, 2008), whose shifts were 0.25 to 0.6 V in size (Sivasubramani et al., VLSI Symposium 2007).", "limits": "There is no silicon channel, gate metal or fixed charge, and the layer was put at the interface by hand. The potentials have no explicit long-range electrostatics. PET-MAD's energies favour large dipoles more than r²SCAN's do, so it probably exaggerates differences between layers. The slab's free faces can set its gap. The melt's height is fixed by an assumed volume for each oxide, which the added thickness mostly repeats.", "note": "This is one small glass. Its step scatters from glass to glass by 0.6 to 1.2 V, depending on the layer, so only the mean of many is a prediction. A state's shares are as the DFT code divides it among the atoms, and another division would give other shares.", "zero_of_the_shifts": "The blank only adds HfO₂ to HfO₂, which should shift nothing, yet its vacuum step lies 0.26 ± 0.05 V from that of the stack with no layer, for an unknown cause. So the zero of these shifts is unsure by about that much, and those from the blank were mostly more negative than the measured ones.", "threshold_shift_of_all_cells_V": {"mean": -0.465, "standard_error": 0.065, "cells": 127, "mean_from_the_stack_with_no_layer": -0.205}, "r2SCAN": {"vacuum_step_hafnia_less_silica_eV": -0.565, "slab_gap_eV": 3.877, "highest_filled_state_shares": {"O": 0.95, "Si": 0.0, "Hf": 0.02, "Ta": 0.03, "Sr": 0.0}, "lowest_empty_state_shares": {"O": 0.34, "Si": 0.01, "Hf": 0.07, "Ta": 0.57, "Sr": 0.01}, "threshold_shift_V": -1.02, "largest_force_left_eV_per_angstrom": 0.094, "dopants": {"Sr": {"effective_coordination_number": 6.01, "oxygen_bond_angstrom": 2.552, "share_of_its_oxygens_on_Si": 0.31, "share_of_its_oxygens_on_Hf": 0.38}, "Ta": {"effective_coordination_number": 4.94, "oxygen_bond_angstrom": 1.957, "share_of_its_oxygens_on_Si": 0.12, "share_of_its_oxygens_on_Hf": 0.62}}, "Si_O_Si_bridges": 46, "oxygens_on_one_Si": 4, "O_O_bonds": 0}, "structure_from_the_learned_potentials": {"cell_angstrom": [10.5, 10.5, 29.0], "elements": "O O Si O O O O Si O O O Si O O O Si O Si Si O O O O O O O Si O Si Si O O O Si O O Si O Si O Si O O O O Si O O Si O Si O O O O Si O O Si O O Si Si O O Si Si O Si Si O O O Hf O Hf O Hf Hf Hf Hf Hf O O O O O Hf O O O O O O O Hf O Hf O Hf O Hf O O Hf O Hf O Hf O O O Hf O O O O Hf O O O O O Hf O Hf Hf O O O Hf O Hf O O O O Hf O Hf O O O O Ta O O O O O Ta O O O O O Ta O O Ta O O O Ta Ta Sr Sr O O", "tags": "0111011001111001111101001101100101010000011001100000110001111011000011011112221212222212111212112221222111221211112221221212112112111111222221211111111111111111111111111", "positions_angstrom": [[8.967, 6.445, 8.081], [10.362, 0.768, 12.744], [2.635, 2.987, 11.399], [4.84, 6.798, 9.651], [9.405, 0.626, 7.967], [8.538, 5.717, 12.339], [9.464, 4.804, 10.245], [9.169, 3.607, 6.212], [5.308, 5.463, 5.253], [8.993, 2.242, 14.495], [7.354, 10.366, 16.567], [7.522, 6.917, 11.827], [4.246, 8.27, 11.715], [7.286, 8.563, 7.844], [1.901, 3.538, 7.494], [0.988, 0.398, 11.646], [8.378, 10.479, 10.433], [2.058, 4.385, 8.845], [9.577, 10.345, 9.367], [2.908, 9.457, 9.631], [4.008, 9.13, 7.334], [3.655, 4.675, 8.975], [6.119, 5.39, 7.686], [0.86, 5.498, 8.754], [4.248, 0.247, 11.435], [8.238, 2.14, 12.029], [3.455, 10.267, 8.329], [10.176, 3.583, 12.571], [3.314, 9.468, 11.209], [6.698, 5.622, 6.134], [3.082, 10.198, 5.172], [0.402, 0.334, 10.149], [2.336, 0.606, 7.505], [7.479, 0.788, 11.525], [7.866, 4.524, 5.787], [2.043, 1.564, 11.753], [9.377, 0.523, 6.34], [7.292, 7.122, 5.778], [1.704, 3.716, 5.891], [3.676, 7.601, 5.038], [1.979, 0.696, 5.91], [1.847, 9.534, 11.991], [6.04, 6.224, 11.808], [3.804, 6.419, 7.218], [4.608, 0.813, 8.852], [2.197, 5.426, 12.835], [6.363, 1.498, 10.61], [8.884, 2.026, 5.888], [8.414, 7.812, 8.755], [9.402, 3.874, 7.797], [4.685, 5.792, 8.409], [0.396, 0.261, 5.762], [1.715, 3.596, 10.213], [2.489, 3.836, 12.762], [2.661, 4.949, 5.328], [9.754, 5.168, 8.702], [0.123, 4.007, 5.53], [7.446, 5.175, 16.282], [9.526, 2.155, 13.003], [0.75, 5.84, 12.138], [7.876, 7.443, 10.305], [7.172, 8.71, 6.211], [9.899, 4.982, 11.796], [4.125, 2.754, 10.815], [8.358, 9.813, 5.842], [4.127, 9.036, 5.717], [3.829, 6.07, 5.635], [2.122, 2.226, 5.334], [4.617, 6.771, 11.263], [4.809, 1.344, 10.394], [5.762, 9.239, 5.545], [9.692, 8.776, 8.966], [5.592, 4.355, 18.08], [7.427, 3.074, 18.451], [1.996, 2.06, 18.275], [3.895, 9.379, 22.427], [0.393, 5.498, 23.907], [2.142, 1.543, 23.531], [3.714, 8.346, 18.663], [7.39, 4.135, 22.437], [5.7, 5.537, 19.793], [2.143, 6.795, 23.535], [9.133, 5.546, 21.956], [7.395, 7.943, 23.962], [9.131, 0.295, 21.944], [0.393, 7.941, 23.958], [3.82, 9.644, 20.311], [0.392, 4.132, 22.433], [7.261, 9.622, 20.271], [0.609, 1.87, 16.016], [5.664, 1.785, 18.149], [5.646, 8.265, 22.146], [7.409, 1.636, 19.915], [2.142, 5.544, 21.952], [0.662, 4.432, 20.164], [9.144, 1.031, 16.141], [7.39, 2.69, 23.96], [7.392, 9.381, 22.428], [9.139, 3.019, 22.144], [2.314, 5.673, 19.916], [9.142, 8.265, 22.143], [0.392, 9.38, 22.429], [7.387, 0.248, 23.902], [9.303, 1.754, 18.146], [7.271, 8.638, 17.827], [9.593, 6.396, 14.947], [9.138, 1.544, 23.53], [5.641, 3.018, 22.146], [2.058, 0.631, 19.884], [5.644, 5.547, 21.954], [3.93, 7.05, 17.02], [3.946, 4.75, 16.152], [0.332, 3.285, 18.563], [3.885, 1.654, 19.9], [3.894, 0.245, 23.9], [2.144, 3.016, 22.141], [0.393, 2.688, 23.953], [9.116, 0.481, 19.863], [5.64, 0.296, 21.942], [3.893, 7.94, 23.958], [7.194, 4.29, 20.216], [2.143, 8.266, 22.143], [6.389, 6.866, 18.4], [5.644, 6.794, 23.54], [5.42, 9.48, 18.283], [3.908, 2.962, 18.337], [5.641, 1.541, 23.53], [9.252, 7.266, 17.664], [3.96, 4.311, 20.216], [0.385, 0.248, 23.9], [5.655, 0.405, 19.821], [6.771, 7.892, 15.955], [0.348, 8.604, 18.169], [1.755, 7.426, 19.155], [0.222, 10.015, 16.712], [0.456, 9.654, 20.128], [7.39, 5.498, 23.918], [9.142, 6.796, 23.539], [3.89, 2.688, 23.96], [3.893, 4.132, 22.434], [2.14, 0.293, 21.948], [1.355, 7.412, 16.619], [3.893, 5.498, 23.909], [4.085, 6.869, 19.954], [1.953, 0.638, 16.433], [5.579, 2.399, 14.69], [0.323, 1.742, 20.098], [7.057, 10.437, 12.798], [2.165, 5.975, 14.364], [2.281, 10.173, 14.982], [5.716, 1.251, 16.041], [0.572, 4.797, 16.631], [5.538, 10.192, 14.908], [7.504, 7.944, 13.068], [9.083, 4.253, 18.098], [2.305, 9.887, 18.13], [2.305, 5.751, 16.34], [3.356, 5.952, 11.824], [2.443, 4.662, 18.156], [9.277, 5.721, 16.582], [9.001, 9.513, 18.498], [7.43, 2.326, 16.486], [8.92, 9.848, 14.735], [5.583, 5.968, 16.366], [7.163, 9.272, 14.454], [0.541, 8.44, 14.501], [7.095, 4.063, 14.021], [5.583, 5.927, 14.6], [3.783, 1.547, 16.602]]}, "structure_after_r2SCAN": {"cell_angstrom": [10.5, 10.5, 29.0], "elements": "O O Si O O O O Si O O O Si O O O Si O Si Si O O O O O O O Si O Si Si O O O Si O O Si O Si O Si O O O O Si O O Si O Si O O O O Si O O Si O O Si Si O O Si Si O Si Si O O O Hf O Hf O Hf Hf Hf Hf Hf O O O O O Hf O O O O O O O Hf O Hf O Hf O Hf O O Hf O Hf O Hf O O O Hf O O O O Hf O O O O O Hf O Hf Hf O O O Hf O Hf O O O O Hf O Hf O O O O Ta O O O O O Ta O O O O O Ta O O Ta O O O Ta Ta Sr Sr O O", "tags": "0111011001111001111101001101100101010000011001100000110001111011000011011112221212222212111212112221222111221211112221221212112112111111222221211111111111111111111111111", "positions_angstrom": [[8.967, 6.445, 8.081], [10.461, 0.802, 12.687], [2.69, 3.014, 11.37], [4.867, 6.859, 9.588], [9.405, 0.626, 7.967], [8.566, 5.782, 12.317], [9.428, 4.79, 10.226], [9.169, 3.607, 6.212], [5.308, 5.463, 5.253], [8.937, 2.221, 14.275], [7.32, 10.576, 16.298], [7.522, 6.951, 11.796], [4.308, 8.276, 11.72], [7.286, 8.563, 7.844], [1.901, 3.538, 7.494], [1.071, 0.412, 11.586], [8.382, 10.398, 10.356], [2.059, 4.392, 8.84], [9.617, 10.307, 9.333], [2.949, 9.452, 9.637], [4.008, 9.13, 7.334], [3.654, 4.689, 8.978], [6.119, 5.39, 7.686], [0.86, 5.498, 8.754], [4.339, 0.256, 11.416], [8.455, 2.17, 11.71], [3.455, 10.267, 8.329], [10.227, 3.666, 12.56], [3.392, 9.483, 11.205], [6.698, 5.622, 6.134], [3.082, 10.198, 5.172], [0.438, 0.305, 10.111], [2.336, 0.606, 7.505], [7.561, 0.852, 11.378], [7.866, 4.524, 5.787], [2.132, 1.567, 11.678], [9.377, 0.523, 6.34], [7.292, 7.122, 5.778], [1.704, 3.716, 5.891], [3.676, 7.601, 5.038], [1.979, 0.696, 5.91], [1.91, 9.544, 11.956], [6.07, 6.213, 11.712], [3.804, 6.419, 7.218], [4.608, 0.813, 8.852], [2.208, 5.499, 12.671], [6.419, 1.552, 10.496], [8.884, 2.026, 5.888], [8.414, 7.812, 8.755], [9.402, 3.874, 7.797], [4.685, 5.792, 8.409], [0.396, 0.261, 5.762], [1.733, 3.576, 10.188], [2.509, 3.904, 12.704], [2.661, 4.949, 5.328], [9.754, 5.168, 8.702], [0.123, 4.007, 5.53], [7.53, 5.395, 16.11], [9.6, 2.19, 12.843], [0.771, 5.891, 11.956], [7.896, 7.468, 10.284], [7.172, 8.71, 6.211], [9.906, 5.034, 11.748], [4.185, 2.785, 10.798], [8.358, 9.813, 5.842], [4.127, 9.036, 5.717], [3.829, 6.07, 5.635], [2.122, 2.226, 5.334], [4.658, 6.795, 11.196], [4.858, 1.37, 10.37], [5.762, 9.239, 5.545], [9.728, 8.748, 8.91], [5.609, 4.648, 17.762], [7.484, 3.312, 18.15], [2.063, 2.306, 18.001], [3.939, 9.561, 22.105], [0.438, 5.68, 23.585], [2.186, 1.724, 23.209], [3.745, 8.577, 18.375], [7.435, 4.317, 22.115], [5.739, 5.764, 19.512], [2.188, 6.976, 23.213], [9.177, 5.727, 21.634], [7.439, 8.124, 23.64], [9.175, 0.476, 21.622], [0.437, 8.122, 23.636], [3.858, 9.856, 20.008], [0.437, 4.314, 22.111], [7.288, 9.765, 19.858], [0.613, 2.136, 15.795], [5.68, 2.06, 17.888], [5.69, 8.446, 21.825], [7.446, 1.826, 19.605], [2.186, 5.726, 21.63], [0.719, 4.638, 19.851], [9.178, 1.121, 15.954], [7.434, 2.872, 23.638], [7.436, 9.563, 22.106], [9.184, 3.2, 21.822], [2.348, 5.909, 19.619], [9.186, 8.446, 21.822], [0.436, 9.562, 22.107], [7.431, 0.43, 23.58], [9.318, 2.041, 17.866], [7.3, 8.914, 17.711], [9.642, 6.695, 14.762], [9.183, 1.726, 23.208], [5.685, 3.2, 21.824], [2.112, 0.854, 19.579], [5.688, 5.728, 21.632], [3.998, 7.287, 16.745], [3.979, 5.014, 15.861], [0.379, 3.527, 18.234], [3.925, 1.872, 19.637], [3.938, 0.427, 23.578], [2.188, 3.197, 21.819], [0.437, 2.87, 23.631], [9.19, 0.748, 19.556], [5.684, 0.477, 21.62], [3.937, 8.121, 23.636], [7.214, 4.477, 19.903], [2.187, 8.447, 21.821], [6.474, 7.137, 18.246], [5.688, 6.976, 23.218], [5.415, 9.759, 17.969], [3.945, 3.214, 18.087], [5.685, 1.722, 23.208], [9.302, 7.529, 17.504], [3.991, 4.516, 19.911], [0.429, 0.429, 23.578], [5.671, 0.654, 19.511], [6.733, 8.059, 15.819], [0.404, 8.846, 17.874], [1.793, 7.669, 18.88], [0.33, 10.238, 16.387], [0.488, 9.87, 19.81], [7.434, 5.68, 23.596], [9.186, 6.977, 23.218], [3.934, 2.869, 23.638], [3.937, 4.313, 22.112], [2.184, 0.474, 21.626], [1.422, 7.676, 16.36], [3.937, 5.679, 23.587], [4.111, 7.081, 19.652], [1.997, 0.914, 16.124], [5.578, 2.479, 14.336], [0.375, 1.958, 19.785], [7.132, 10.615, 12.711], [2.181, 6.193, 14.13], [2.323, 10.526, 14.628], [5.711, 1.435, 15.769], [0.61, 5.039, 16.383], [5.496, 10.312, 14.732], [7.444, 8.049, 12.956], [9.142, 4.519, 17.872], [2.369, 10.138, 17.822], [2.377, 5.993, 16.098], [3.364, 5.963, 11.636], [2.494, 4.907, 17.866], [9.344, 6.002, 16.388], [9.077, 9.898, 18.073], [7.405, 2.544, 16.2], [8.941, 9.896, 14.621], [5.679, 6.223, 16.123], [7.153, 9.416, 14.322], [0.62, 8.674, 14.254], [7.169, 4.117, 13.947], [5.716, 6.053, 14.369], [3.815, 1.802, 16.324]]}, "run_times": ["melt and quench of 2 cells with the learned potential PET-MAD, 64 runs (169 atoms): 2,132 to 3,980 s each on 4 vCPUs (AMD EPYC, Intel Xeon).", "r²SCAN relaxation, 128 runs (169 atoms): 130 to 752 s each on 16 vCPUs (AMD EPYC, Intel Xeon).", "HSE06 single point, 4 runs (169 atoms): 419 to 652 s each on 16 vCPUs (AMD EPYC)."]}